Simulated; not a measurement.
{"formula": "FeSi", "space_group": "Pm-3m", "property": "surface energy and work function", "of": {"face": "(1 0 0)", "termination": "half a plane of Si, with Fe at 1.36 Å beneath it as cut"}, "method": {"name": "r²SCAN on a slab", "program": "dft", "known_error": "In our r²SCAN tests, work functions were 0.2 eV too low on average and up to 0.7 (37 faces of 16 crystals), and five elements' mean surface energies within 21% of measurement; compounds' are untested."}, "notes": ["The slab has no spin, so any moment that Fe would take up at the face is left out.", "The surface stress is rough: in our test on one face of a metal, it went from 0.8 to 1.9 N/m with the mesh and the thickness.", "The cut leaves half of one plane on each side, and a face that ends in a whole plane can have very different values.", "The cut breaks 53.8 Fe–Si (2.36 Å) and 13.4 Fe–Fe (2.73 Å) bonds per nm², for the two new faces together.", "The slab is bare and stoichiometric. A learned potential (PET-OMat) chose its cut and starting positions, from which r²SCAN relaxed it. A reconstruction may have been missed, and no other thickness was tried.", "The remaining notes are on the crystal's structure and ground state.", "r²SCAN puts the magnetic metals Cr, Fe and Co too low in energy beside many of their compounds, so one that has been made can seem unstable, most of all where that element is among its competing phases."], "structure": {"cell": {"a": 2.727}, "sites": [["Fe", "1a", 0, 0, 0], ["Si", "1b", 0.5, 0.5, 0.5]], "relaxed_in": "r²SCAN", "starting_structure": "a calculated one from the Materials Cloud three-dimensional crystals database, as copied in the data set Massive Atomic Diversity", "slab": {"atoms": 24, "thickness_A": 16.4, "surface_cell": {"a": 3.86, "b": 3.86, "gamma": 90.0}}}, "values": {"surface_energy_J_per_m2": 2.51, "work_function_eV": 4.6, "tensile_surface_stress_averaged_over_directions_N_per_m": 0.2, "outer_atoms_move_out_from_slab_middle_A": {"Si": -0.25}}, "ground_state": {"method": "r²SCAN", "program": "dft", "energy_above_hull_meV_per_atom": 7, "magnetic_order": "none"}, "notes_on_the_results": {"notes": ["The remaining notes are on the crystal's structure and ground state.", "The crystal lies 7 meV per atom above another structure of this formula, one from the Materials Project in space group P2_13."]}, "run_times": {"this_property": ["The learned potential PET-OMat, first guess at the structure, which DFT may not use (2 atoms): 5 s on 4 vCPUs (AMD EPYC).", "The learned potential PET-OMat, screening and relaxations of candidate slabs, 3 runs (at most 112 atoms): from 19 s (1 face) to 54 s (7 faces) on 16 vCPUs (Intel Xeon), summing to 1.8 min.", "r²SCAN relaxation in a fixed cell, 4 runs (cell with vacuum): from 14 s (16 atoms, 140 k-points, 4 steps) to 43 s (40 atoms, 60 k-points, 6 steps) on 16 vCPUs (AMD EPYC), summing to 87 s.", "r²SCAN single point, 4 runs (cell with vacuum): from 13 s (24 atoms, 225 k-points) to 45 s (40 atoms, 135 k-points) on 16 vCPUs (AMD EPYC), summing to 89 s.", "r²SCAN single point, 4 runs: from 7 s (4 atoms, 5,400 k-points) to 51 s (4 atoms, 5,670 k-points) on 4 vCPUs (AMD EPYC), summing to 96 s.", "Together these used 83 vCPU-minutes.", "These runs were for 4 cuts of its faces together."]}}